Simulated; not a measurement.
{"material": "A free film of polar orthorhombic (Pca2₁) Hf0.5Zr0.5O2 with (100) faces, 2 layers of cations thick, at its crystal's own lattice, bare", "series": ["A free film of polar orthorhombic (Pca2₁) Hf0.5Zr0.5O2 with (100) faces, at its crystal's own lattice, bare. What changes is the thickness.", "A free film of a compound in the phase polar orthorhombic (Pca2₁) with (100) faces, 2 layers of cations thick, at its crystal's own lattice, bare. What changes is the compound.", "A free film of Hf0.5Zr0.5O2 with faces that come from the fluorite cube's {100}, 2 layers of cations thick, at its crystal's own lattice, bare. What changes is the phase and its face.", "A free film of polar orthorhombic (Pca2₁) Hf0.5Zr0.5O2 with (100) faces, 2 layers of cations thick, bare. What changes is the strain.", "A free film of polar orthorhombic (Pca2₁) Hf0.5Zr0.5O2 with (100) faces, 2 layers of cations thick, at its crystal's own lattice, with both faces ended alike. What changes is the ending."], "method": "Plane-wave PAW DFT in VASP 6.6.1, with static nuclei and a 600 eV cutoff, on a neutral periodic film of Zr2Hf2O8 with 14 Å of vacuum and a dipole correction. It was cut from the crystal's r²SCAN+rVV10 structure (indexed on a cell of 5.248, 5.039 and 5.061 Å at 90.0°, 90.2° and 90.0°), with a face of 5.039 × 5.061 Å at 90.0°. Hf and Zr fill alternate planes, which cross the film. Energies are on a 2×2 k-mesh that is shifted off Γ. Levels are on a 2×2 one with Γ, which can miss a band's edge, and so are HSE06's energies, as differences from r²SCAN+rVV10's. One-shot HSE06 is HSE06's energy and levels on r²SCAN+rVV10's orbitals, without self-consistency. There is no vibrational energy, substrate or electrode. The learned potential PET-MAD, with an electrostatic term of ours, relaxed 314 arrangements of a face on 1 cut between the layers of cations, with the inside held, and then 16 whole films. It also relaxed 8 starts made from the forms that like films take at another thickness or strain, in a smaller cell or in a like compound, or from its own with Hf and Zr exchanged. With steps from PET-MAD, r²SCAN+rVV10 relaxed 4 structures, and this is the lowest. The others ended +0.00, +0.00 and +0.00 eV from it. One that only DFT keeps may have little or no barrier against leaving its phase. No larger cell was searched, and no other phase unless this film or a like one fell into it. Every atom was free, with no symmetry. The other functionals' values are single points on that structure and on its crystal's. By our own marks, a film keeps its phase if at most a twentieth of its middle layers' bonds break, as few are new, and as vectors they lie within 0.35 Å of the crystal's on average. A bond that moves by over 1.2 Å counts as broken.", "known_errors": ["r²SCAN+rVV10's bare surface energies, as means over Wulff shapes, against 17 measured on oxides, nearly all by calorimetry on powders: 28% off on average (our mark is 25%), and 7 are too large in size; the changes between them are 79% off (mark 50%), and 37 of 49 go the right way. This missed our marks. The measurements disagree too: monoclinic ZrO2 has 3.45 J/m² by its heat of solution (Radha et al., 2009), and 1.93 by that of adsorbing water (Drazin and Castro, 2015).", "r²SCAN+rVV10's shifts of the outer atoms, against 18 from diffraction on TiO2, Al2O3, MgO and ZnO: 64% off on average (our mark is 40%), and 12 are too large in size; 16 of 18 have the right sign. This missed our marks.", "The crystals' ionisation energies in HSE06, one-shot or self-consistent, against 9 from photoemission on oxides and GaN: 7% off on average (our mark is 10%), and 3 are too large in size; the changes between them are 71% off (mark 50%), and 24 of 27 go the right way. This missed our marks.", "A search with twice the effort, from another seed, found a lower form, by over 0.02 J/m², in 0 of 40 bare films that keep their phase. The largest gain was 0.00 J/m², or 0% of their mean surface energy.", "The records give the forms so found, but a film with no such start may have missed as much.", "In PBEsol, Quantum ESPRESSO's energies for each area differ from VASP's by 1.1% on average, in 82 of our bare films.", "On average over the 306 of our bare Hf0.5Zr0.5O2 films that had both, one-shot HSE06 differs from self-consistent HSE06 by 0.2% in the energy for each area, +0.05 eV (+0.6%) in the ionisation energy and +0.13 eV (+2.4%) in the gap."], "doubts": ["Some of these results are doubtful; see the notes after them."], "thickness_at_the_crystal's_density_nm": 0.52, "r²SCAN+rVV10_phase": "Of the 14 bonds that its middle has as cut, it has broken 3, and it has made 1 new. As vectors they lie 0.57 Å from the crystal's. The coordination there is 4.5. So it has left its phase, as it was cut.", "energies": {"about": "The film's energy over that of its crystal, for the area of its two faces, so it's their mean.", "excess_energy_J_per_m2": {"r²SCAN+rVV10": 1.636, "r²SCAN": 1.393, "PBEsol": 1.343, "LDA": 1.615, "one-shot HSE06": 1.252, "HSE06": 1.251, "spread_as_percent_of_the_main_value": 24}, "the_compound's_usual_phase": "monoclinic (P2₁/c)", "the_film's_energy_over_that_phase's_crystal_meV_per_cation": {"r²SCAN+rVV10": 1340.8, "r²SCAN": 1163.3, "PBEsol": 1123.9, "LDA": 1329.0, "one-shot HSE06": 1062.6, "HSE06": 1062.4}, "its_own_crystal's_part_of_that_meV_per_cation": {"r²SCAN+rVV10": 38.7, "r²SCAN": 54.6, "PBEsol": 55.2, "LDA": 43.3, "one-shot HSE06": 66.1, "HSE06": 66.5}}, "r²SCAN+rVV10_stress": {"about": "The film's stress beyond its crystal's, as the mean of its two faces. It's positive where a face would shrink, and x is along the cell's first axis.", "excess_stress_N_per_m": {"xx": 1.3, "yy": 1.6, "xy": -5.64}}, "r²SCAN+rVV10_polarisation": {"the_crystal's_bound_charge_by_formal_charges": "0.04 e on each face of the cell (3 μC/cm²), positive on the top"}, "levels_eV": {"the_top's_vacuum_over_the_bottom's": {"r²SCAN+rVV10": 0.0, "r²SCAN": 0.0, "PBEsol": 0.0, "LDA": 0.0, "HSE06": 0.0}, "about_the_edges": "Against the vacuum beside each face. The film's own edges are its last filled and first empty levels, wherever in the film they lie.", "the_film's_own_edges": {"r²SCAN+rVV10": {"top": {"ionisation_energy": 7.58, "electron_affinity": 3.24}, "bottom": {"ionisation_energy": 7.58, "electron_affinity": 3.25}, "gap": 4.33}, "one-shot HSE06": {"top": {"ionisation_energy": 8.35, "electron_affinity": 2.79}, "bottom": {"ionisation_energy": 8.35, "electron_affinity": 2.8}, "gap": 5.56}, "HSE06": {"top": {"ionisation_energy": 8.31, "electron_affinity": 2.86}, "bottom": {"ionisation_energy": 8.31, "electron_affinity": 2.87}, "gap": 5.45}}}, "r²SCAN+rVV10_structure": {"about": "Coordinations are Hoppe's effective ones, with their weighted bond lengths. An anion's charge is Bader's, with its hydrogens'. A face's anions are those down to 1.2 Å under its outer layer of cations.", "space_group_within_0.05_A": "P2/c", "its_cut_leaves_two_like_faces": true, "the_crystal": {"coordination": 6.8, "bond_A": 2.139, "bader_charge_e": 2.67, "anions": ["4 O on 3 cations at 2.11 Å, -1.33 e", "4 O on 4 cations at 2.18 Å, -1.34 e"]}, "layers_of_cations_from_the_top": {"coordination": [4.5, 4.5], "bond_A": [2.026, 2.026], "bader_charge_e": [2.59, 2.59]}, "spacings_between_them_A": [2.684], "their_changes_from_the_crystal's_percent": [2.3], "each_face's_anions_and_any_foreign_ones_inside": {"top": ["2 O on 2 cations at 2.01 Å, -1.27 e", "2 O on 3 cations at 2.12 Å, -1.32 e"], "bottom": ["2 O on 2 cations at 2.01 Å, -1.27 e", "2 O on 3 cations at 2.12 Å, -1.32 e"]}, "cell_A": [[5.039, 0.0, 0.0], [0.0, 5.061, 0.0], [0.0, 0.0, 18.5]], "fractional_positions": {"O": "0.9961 0.5110 0.6221; 0.4626 0.0081 0.6217; 0.5069 0.5006 0.5249; 0.9498 0.0208 0.5246; 0.0058 0.5018 0.4754; 0.4487 0.0222 0.4750; 0.4935 0.5139 0.3781; 0.9600 0.0109 0.3779", "Zr": "0.7302 0.7594 0.5778; 0.2264 0.7625 0.4221", "Hf": "0.2292 0.2596 0.5672; 0.7270 0.2624 0.4327"}}, "notes_on_the_results": {"doubts": ["This film has left the phase that it was cut from, so its values are those of what it became, and its energy for each area isn't that phase's surface energy. "]}, "run_times": ["a crystal's r²SCAN+rVV10 relaxation in VASP, with steps from PET-MAD, 5 runs (12 to 24 atoms): 246 to 776 s each on 16 vCPUs (AMD EPYC, Intel Xeon).", "a search of the faces with the learned potential PET-MAD, 2 runs (12 atoms): 78 to 151 s each on 16 vCPUs (Intel Xeon).", "a film's r²SCAN+rVV10 relaxation in VASP, with steps from PET-MAD, 4 runs (12 atoms): 193 to 730 s each on 8 vCPUs (AMD EPYC, Intel Xeon).", "relaxations with the learned potential PET-MAD, 2 runs (12 atoms): 29 to 41 s each on 8 vCPUs (AMD EPYC).", "a film's single points in VASP, in r²SCAN+rVV10, r²SCAN, PBEsol and the LDA, with Bader's charges by critic2 (12 atoms): 181 s on 8 vCPUs (AMD EPYC).", "a film's one-shot HSE06 single point in VASP, after one in r²SCAN+rVV10 (12 atoms): 111 s on 16 vCPUs (AMD EPYC).", "a film's HSE06 single point in VASP, after one in r²SCAN+rVV10 (12 atoms): 376 s on 16 vCPUs (Intel Xeon).", "a crystal's single points in VASP, in r²SCAN+rVV10, r²SCAN, PBEsol and the LDA, with Bader's charges by critic2 (12 atoms): 170 s on 8 vCPUs (AMD EPYC).", "a crystal's one-shot HSE06 single point in VASP, after one in r²SCAN+rVV10, 3 runs (12 atoms): 130 to 210 s each on 8 vCPUs (AMD EPYC).", "a crystal's HSE06 single point in VASP, after one in r²SCAN+rVV10 (12 atoms): 836 s on 16 vCPUs (AMD EPYC).", "a crystal's single points in VASP, in r²SCAN+rVV10, r²SCAN, PBEsol and the LDA, with Bader's charges by critic2, 2 runs (12 atoms): 169 to 322 s each on 16 vCPUs (AMD EPYC).", "a crystal's HSE06 single point in VASP, after one in r²SCAN+rVV10, 2 runs (12 atoms): 929 to 1,161 s each on 32 vCPUs (AMD EPYC)."]}